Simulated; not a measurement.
{"material": "amorphous SiO₂/largely crystalline HfO₂ with an oxide layer of 75% Pr and 25% Ba", "family": "dipole layers between amorphous silica and largely crystalline hafnia", "design": {"dopant": "Ba", "codopant": "Pr", "share": 75}, "added_cations_1e14_per_cm2": {"Ba": 1.81, "Pr": 5.44}, "method": "Learned potentials made this structure. NEP89 quenched the two films, and PET-MAD relaxed them, and then, with every mass set to 25 u, melted the middle of the stack at 5000 K, held it at 3200 K for 4.5 ps, cooled it to 1400 K in 9 ps and then to 100 K, and relaxed it. r²SCAN in our DFT code at 500 eV (PAW, Γ point, dipole correction) then relaxed it for up to 12 steps, towards 0.12 eV/Å. Atoms tagged 0 stayed where the potentials put them, and those tagged 2 moved as one body. The undoped stacks' and crystalline oxides' values were calculated beforehand in our DFT code, with the same PAW files. A threshold shift is the vacuum step of a blank, which is the same stack with a layer of HfO₂, less this stack's. The learned potential is poor for open 4f shells, so it melted La in place of Pr, and only the DFT relaxation tells the two apart. There Pr is trivalent, with its 4f electrons held in the core, so their levels are left out of the gap.", "check_against_measurements": "This method missed its check: for six elements, differences between mean shifts were 0.32 V off, where 0.25 was allowed and predicting no change gives 0.44. That supports a large change's direction, and not its size. The other quantities are unchecked. No measured shift was compared for Ba. No measured shift was compared for Pr.", "limits": "There is no silicon channel, gate metal or fixed charge, and the layer was put at the interface by hand. The potentials have no explicit long-range electrostatics. PET-MAD's energies favour large dipoles more than r²SCAN's do, so it probably exaggerates differences between layers. The slab's free faces can set its gap. The melt's height is fixed by an assumed volume for each oxide, which the added thickness mostly repeats.", "note": "This is one small glass. Its step scatters from glass to glass by 0.6 to 1.2 V, depending on the layer, so only the mean of many is a prediction. A state's shares are as our DFT code divides it among the atoms, and another division would give other shares.", "caution": "Some of these results are doubtful; see the notes after them.", "zero_of_the_shifts": "The blank only adds HfO₂ to HfO₂, which should shift nothing, yet its vacuum step lies 0.26 ± 0.05 V from that of the stack with no layer, for an unknown cause. So the zero of these shifts is unsure by about that much, and those from the blank were mostly more negative than the measured ones.", "threshold_shift_of_all_cells_V": {"mean": -0.905, "standard_error": 0.081, "cells": 128, "mean_from_the_stack_with_no_layer": -0.641}, "r2SCAN": {"vacuum_step_hafnia_less_silica_eV": -1.174, "slab_gap_eV": 3.891, "highest_filled_state_shares": {"Si": 0.03, "O": 0.95, "Hf": 0.0, "Ba": 0.01, "Pr": 0.0}, "lowest_empty_state_shares": {"Si": 0.0, "O": 0.4, "Hf": 0.6, "Ba": 0.0, "Pr": 0.0}, "threshold_shift_V": -0.52, "largest_force_left_eV_per_angstrom": 0.11, "dopants": {"Ba": {"effective_coordination_number": 5.41, "oxygen_bond_angstrom": 2.686, "share_of_its_oxygens_on_Si": 0.75, "share_of_its_oxygens_on_Hf": 0.25}, "Pr": {"effective_coordination_number": 5.61, "oxygen_bond_angstrom": 2.41, "share_of_its_oxygens_on_Si": 0.59, "share_of_its_oxygens_on_Hf": 0.48}}, "Si_O_Si_bridges": 41, "oxygens_on_one_Si": 14, "O_O_bonds": 0}, "structure_from_the_learned_potentials": {"cell_angstrom": [10.5, 10.5, 30.0], "elements": "Si O O O O O Si O O O O O Si Si O Si O O O Si O O O Si O Si Si Si O O Si Si O Si Si Si O O O Si Si O Si O O Si O O O O O Si O Si O O O O Si O Si O Si O O O O O O O O O O O O O O O Hf Hf O O O O O Hf Hf Hf Hf O O O O O O O Hf O Hf Hf O Hf O Hf Hf O O O O O Hf O O O O O O Hf O O O Hf O O Hf Hf O Hf O O Hf O Hf Hf O Hf O O O O O O Hf Hf O Ba Pr Pr Pr O Ba O O Pr O O Pr O Pr O O O O", "tags": "1101111100111111100001001000011101100010000010000010101010100010111001111112221212212121112122112122222122211121121221121211111222122122111222111111111111111111111", "positions_angstrom": [[9.408, 2.17, 11.929], [10.231, 5.892, 14.055], [5.498, 1.942, 7.97], [4.539, 10.04, 11.353], [7.797, 2.393, 11.901], [3.616, 7.974, 10.026], [2.564, 6.834, 9.598], [10.058, 5.65, 11.449], [8.62, 5.064, 6.871], [3.021, 6.167, 8.177], [3.071, 1.61, 12.491], [7.47, 4.95, 11.542], [4.92, 8.599, 10.724], [6.92, 3.69, 12.398], [5.531, 7.616, 11.864], [7.016, 5.479, 14.787], [8.152, 7.492, 11.557], [2.45, 4.68, 5.968], [6.457, 4.384, 8.2], [3.416, 8.642, 6.432], [3.221, 0.674, 7.61], [8.373, 5.95, 9.346], [1.993, 8.897, 7.228], [6.089, 3.212, 7.148], [7.199, 6.762, 13.843], [8.752, 9.887, 7.493], [2.376, 6.126, 6.662], [6.188, 8.374, 7.983], [5.011, 3.895, 6.145], [3.709, 1.653, 10.068], [0.388, 0.677, 16.778], [3.216, 0.536, 11.304], [9.232, 0.253, 6.193], [8.531, 5.992, 10.962], [0.184, 4.94, 12.858], [0.744, 7.982, 7.754], [3.233, 3.182, 7.963], [9.786, 8.64, 7.665], [1.097, 7.583, 9.298], [7.53, 5.58, 7.987], [8.826, 3.444, 6.772], [0.48, 1.343, 7.811], [0.002, 1.269, 6.251], [3.533, 9.895, 5.401], [2.438, 5.756, 10.715], [3.462, 3.5, 6.364], [7.404, 2.807, 6.3], [4.726, 8.61, 7.365], [8.807, 0.345, 8.812], [3.287, 2.171, 5.457], [5.511, 5.433, 15.341], [3.953, 1.818, 8.512], [9.804, 0.782, 12.679], [2.821, 0.724, 6.004], [8.238, 0.909, 14.84], [9.991, 2.781, 5.844], [0.278, 9.583, 16.9], [9.069, 2.975, 8.314], [6.938, 7.868, 12.676], [6.768, 6.92, 7.564], [9.789, 1.638, 8.871], [0.836, 6.633, 6.824], [9.562, 0.26, 14.24], [7.237, 9.408, 7.319], [1.912, 10.247, 10.933], [10.081, 2.0, 10.436], [1.722, 4.456, 12.933], [3.229, 7.18, 5.751], [1.272, 0.677, 5.49], [9.939, 3.409, 12.858], [7.292, 4.043, 13.985], [6.079, 8.674, 9.565], [0.979, 6.914, 17.198], [5.936, 8.47, 19.853], [1.37, 0.974, 20.267], [10.075, 5.31, 24.55], [2.018, 5.316, 24.589], [7.586, 3.568, 22.781], [2.649, 1.79, 19.042], [0.87, 0.06, 24.169], [0.28, 1.058, 15.13], [10.112, 3.559, 22.592], [2.019, 8.809, 24.589], [6.656, 0.431, 19.436], [4.82, 5.322, 24.53], [10.284, 10.399, 20.522], [3.45, 8.814, 23.054], [10.321, 3.771, 20.357], [4.611, 6.539, 16.885], [3.673, 8.776, 20.963], [4.821, 1.821, 24.532], [9.848, 1.692, 17.463], [10.112, 7.062, 22.593], [4.861, 7.066, 22.572], [0.698, 5.64, 19.77], [9.211, 1.914, 20.758], [8.703, 5.317, 23.077], [9.032, 3.845, 18.817], [8.702, 1.818, 23.076], [0.87, 7.062, 24.171], [7.588, 7.069, 22.781], [6.111, 0.07, 24.164], [4.82, 8.819, 24.528], [1.616, 5.115, 17.797], [0.872, 3.561, 24.171], [2.332, 0.062, 22.771], [4.86, 3.565, 22.576], [6.924, 9.287, 13.364], [8.922, 5.304, 20.971], [6.662, 3.286, 19.53], [6.112, 3.568, 24.164], [1.345, 3.377, 19.111], [8.608, 7.082, 18.97], [7.26, 5.319, 24.594], [4.009, 1.804, 20.87], [2.334, 3.565, 22.774], [10.075, 8.818, 24.548], [7.653, 8.99, 18.911], [3.818, 0.087, 18.819], [2.022, 1.811, 24.588], [6.096, 5.546, 20.632], [6.112, 7.069, 24.161], [3.599, 5.24, 20.958], [9.066, 10.432, 18.958], [4.588, 6.995, 20.412], [7.534, 5.248, 19.277], [6.114, 5.788, 17.984], [3.452, 1.814, 23.057], [7.263, 1.821, 24.599], [7.584, 0.071, 22.782], [4.926, 3.722, 20.486], [7.26, 8.821, 24.594], [3.45, 5.317, 23.056], [4.954, 10.344, 20.384], [2.332, 7.064, 22.769], [8.702, 8.82, 23.075], [8.824, 8.818, 20.985], [0.667, 4.109, 16.449], [3.314, 5.013, 16.715], [4.859, 0.068, 22.575], [10.08, 1.811, 24.545], [10.11, 0.058, 22.59], [10.075, 7.14, 20.433], [8.14, 1.83, 18.815], [1.912, 1.08, 17.228], [2.512, 2.596, 14.811], [9.184, 3.262, 15.744], [5.391, 3.325, 16.833], [2.33, 8.858, 17.919], [9.857, 9.186, 14.205], [0.17, 8.773, 11.691], [4.213, 8.38, 16.367], [4.008, 3.293, 18.746], [6.178, 10.238, 15.399], [5.358, 3.59, 12.233], [7.443, 8.933, 16.984], [3.308, 3.809, 11.393], [3.557, 6.883, 18.674], [9.672, 7.457, 15.858], [7.368, 2.312, 17.046], [4.81, 1.577, 15.64], [8.117, 5.458, 15.966], [0.759, 8.681, 19.946]]}, "structure_after_r2SCAN": {"cell_angstrom": [10.5, 10.5, 30.0], "elements": "Si O O O O O Si O O O O O Si Si O Si O O O Si O O O Si O Si Si Si O O Si Si O Si Si Si O O O Si Si O Si O O Si O O O O O Si O Si O O O O Si O Si O Si O O O O O O O O O O O O O O O Hf Hf O O O O O Hf Hf Hf Hf O O O O O O O Hf O Hf Hf O Hf O Hf Hf O O O O O Hf O O O O O O Hf O O O Hf O O Hf Hf O Hf O O Hf O Hf Hf O Hf O O O O O O Hf Hf O Ba Pr Pr Pr O Ba O O Pr O O Pr O Pr O O O O", "tags": "1101111100111111100001001000011101100010000010000010101010100010111001111112221212212121112122112122222122211121121221121211111222122122111222111111111111111111111", "positions_angstrom": [[9.344, 1.87, 11.875], [9.96, 5.508, 14.06], [5.498, 1.942, 7.97], [4.498, 9.932, 11.358], [7.741, 2.112, 11.746], [3.628, 7.861, 10.045], [2.551, 6.761, 9.608], [9.96, 5.262, 11.446], [8.62, 5.064, 6.871], [3.021, 6.167, 8.177], [2.89, 1.452, 12.404], [7.363, 4.68, 11.428], [4.929, 8.497, 10.736], [6.825, 3.384, 12.236], [5.517, 7.44, 11.827], [6.825, 5.018, 14.737], [8.143, 7.187, 11.698], [2.45, 4.68, 5.968], [6.457, 4.384, 8.2], [3.416, 8.642, 6.432], [3.221, 0.674, 7.61], [8.358, 5.899, 9.364], [1.993, 8.897, 7.228], [6.089, 3.212, 7.148], [6.997, 6.383, 13.894], [8.752, 9.887, 7.493], [2.376, 6.126, 6.662], [6.188, 8.374, 7.983], [5.011, 3.895, 6.145], [3.648, 1.565, 10.044], [0.15, 0.111, 16.593], [3.136, 0.381, 11.235], [9.232, 0.253, 6.193], [8.465, 5.737, 10.976], [0.02, 4.588, 12.893], [0.744, 7.982, 7.754], [3.233, 3.182, 7.963], [9.786, 8.64, 7.665], [1.095, 7.53, 9.283], [7.53, 5.58, 7.987], [8.826, 3.444, 6.772], [0.48, 1.343, 7.811], [0.002, 1.269, 6.251], [3.533, 9.895, 5.401], [2.358, 5.675, 10.713], [3.462, 3.5, 6.364], [7.404, 2.807, 6.3], [4.726, 8.61, 7.365], [8.807, 0.345, 8.812], [3.287, 2.171, 5.457], [5.314, 4.886, 15.269], [3.953, 1.818, 8.512], [9.71, 0.402, 12.479], [2.821, 0.724, 6.004], [8.135, 0.62, 14.568], [9.991, 2.781, 5.844], [-0.006, 9.019, 16.696], [9.069, 2.975, 8.314], [6.879, 7.558, 12.742], [6.768, 6.92, 7.564], [9.789, 1.638, 8.871], [0.836, 6.633, 6.824], [9.418, -0.155, 14.018], [7.237, 9.408, 7.319], [1.877, 10.026, 10.852], [10.119, 1.956, 10.432], [1.581, 4.225, 12.944], [3.229, 7.18, 5.751], [1.272, 0.677, 5.49], [9.847, 3.018, 12.941], [7.174, 3.668, 13.842], [6.08, 8.634, 9.574], [0.636, 6.339, 17.103], [5.762, 7.855, 19.698], [1.042, 0.588, 20.2], [9.889, 4.642, 24.327], [1.832, 4.648, 24.366], [7.4, 2.9, 22.558], [2.41, 1.182, 18.91], [0.684, -0.607, 23.946], [0.13, 0.553, 14.97], [9.926, 2.892, 22.369], [1.833, 8.142, 24.366], [6.412, -0.2, 19.215], [4.634, 4.654, 24.308], [10.08, 9.8, 20.321], [3.264, 8.147, 22.831], [10.11, 3.082, 20.122], [4.314, 6.004, 16.745], [3.503, 8.075, 20.758], [4.635, 1.153, 24.309], [9.58, 1.103, 17.263], [9.926, 6.394, 22.37], [4.675, 6.399, 22.349], [0.513, 4.98, 19.628], [8.892, 1.29, 20.566], [8.517, 4.65, 22.854], [8.794, 3.219, 18.584], [8.516, 1.15, 22.853], [0.684, 6.395, 23.948], [7.402, 6.402, 22.558], [5.925, -0.598, 23.941], [4.634, 8.151, 24.305], [1.371, 4.555, 17.618], [0.686, 2.894, 23.948], [2.146, -0.606, 22.548], [4.674, 2.897, 22.353], [6.854, 8.952, 13.461], [8.728, 4.66, 20.738], [6.393, 2.723, 19.14], [5.926, 2.901, 23.941], [1.105, 2.771, 18.836], [8.442, 6.473, 18.757], [7.074, 4.652, 24.371], [3.806, 1.158, 20.671], [2.148, 2.897, 22.551], [9.889, 8.15, 24.325], [7.463, 8.373, 18.76], [3.503, -0.576, 18.7], [1.836, 1.143, 24.366], [5.958, 4.842, 20.53], [5.926, 6.402, 23.938], [3.433, 4.58, 20.718], [8.854, 9.829, 18.773], [4.449, 6.32, 20.136], [7.341, 4.669, 19.107], [5.768, 5.449, 18.039], [3.266, 1.146, 22.834], [7.077, 1.153, 24.376], [7.398, -0.597, 22.559], [4.736, 3.077, 20.285], [7.074, 8.153, 24.372], [3.264, 4.649, 22.833], [4.724, 9.67, 20.188], [2.146, 6.397, 22.546], [8.516, 8.152, 22.852], [8.635, 8.179, 20.764], [0.467, 3.538, 16.248], [3.077, 4.429, 16.545], [4.673, -0.6, 22.352], [9.894, 1.144, 24.322], [9.924, -0.61, 22.367], [9.925, 6.514, 20.209], [7.886, 1.2, 18.594], [1.653, 0.436, 17.138], [2.272, 2.186, 14.756], [8.949, 2.752, 15.616], [5.193, 2.843, 16.759], [2.048, 8.271, 17.696], [9.641, 8.765, 14.036], [0.363, 8.324, 11.776], [3.806, 7.774, 16.2], [3.754, 2.671, 18.571], [6.2, 10.047, 15.401], [5.269, 3.298, 12.049], [7.295, 8.36, 16.816], [3.162, 3.635, 11.406], [3.225, 6.306, 18.504], [9.333, 7.052, 15.784], [7.062, 1.519, 16.803], [4.524, 1.15, 15.551], [7.848, 4.907, 15.988], [0.572, 8.112, 19.768]]}, "notes_on_the_results": {"known_limit": "Where our DFT code holds a lanthanide's 4f shell in the core, it uses pslibrary's PAW files with an added f projector. That projector was set by agreement with VASP, so a repeat in VASP isn't wholly independent. "}, "run_times": ["melt and quench of 2 cells with the learned potential PET-MAD, 64 runs (163 atoms): 4,009 to 5,451 s each on 4 vCPUs (AMD EPYC).", "r²SCAN relaxation in our DFT code, 128 runs (163 atoms): 138 to 1,197 s each on 16 vCPUs (AMD EPYC, Intel Xeon).", "HSE06 single point in our DFT code, 4 runs (163 atoms): 580 to 788 s each on 16 vCPUs (AMD EPYC)."]}